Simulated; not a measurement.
{"formula": "Ba2NiRhGa6", "space_group": "R-3m", "property": "electric field gradients and quadrupole couplings", "method": {"name": "r²SCAN", "program": "our DFT code", "known_error": "In our tests on 74 crystals, 83 quadrupole couplings of various elements lay typically 10% from the measured ones, and within 25% four times in five, though small ones can be far off."}, "notes": ["The gradients are for atoms at rest. Vzz is the tensor's principal value of largest size. A coupling is the size of eQVzz/h, for the isotope's tabulated quadrupole moment Q (Stone, IAEA, INDC(NDS)-0833, 2021).", "The gradient at Ni is less sure than the known error says. In our repeats of gradients over 0.3 × 10²¹ V/m² that passed our other checks, our DFT code's and VASP's sizes differed by over a quarter at 17 of 48 sites of Ni and 12 of 44 of Ir, against 4% of all others."], "caution": "Some of these results are doubtful; see the notes after them.", "values": {"sites": {"Ba": {"Vzz_1e21_V_per_m2": -7.27, "asymmetry": 0.0, "isotope": "137Ba", "quadrupole_coupling_size_MHz": 41.5, "highest_NQR_line_MHz": 20.7}, "Ni": {"Vzz_1e21_V_per_m2": 2.45, "asymmetry": 0.0, "isotope": "61Ni", "quadrupole_coupling_size_MHz": 9.58, "highest_NQR_line_MHz": 4.79}, "Rh": {"Vzz_1e21_V_per_m2": -0.33, "asymmetry": 0.0}, "Ga": {"Vzz_1e21_V_per_m2": -10.6, "asymmetry": 0.2, "Vzz_axis": "towards a neighbouring Rh", "isotope": "69Ga", "quadrupole_coupling_size_MHz": 43.7, "highest_NQR_line_MHz": 22.0}}}, "structure": {"cell": {"a": 6.581, "c": 17.149}, "sites": [["Ba", "6c", 0, 0, 0.2874], ["Ni", "3a", 0, 0, 0], ["Rh", "3b", 0, 0, 0.5], ["Ga", "18h", 0.1364, 0.8636, 0.1087]], "relaxed_in": "r²SCAN", "starting_structure": "a calculated one from the Alexandria database"}, "ground_state": {"method": "r²SCAN", "program": "our DFT code", "energy_above_hull_meV_per_atom": 50, "magnetic_order": "none"}, "notes_on_the_results": {"notes": ["By Löwdin's projections, Ga's p orbital along the axis of Vzz holds 0.79 electrons, and the two across it 0.64 each on average. These counts move charge from anions to cations, so they compare only between sites with like neighbours, and to about 0.03 electron. In our tests an imbalance of under 0.2 electron followed the gradient poorly.", "At Ba, Ni and Rh, a coarser mesh of k-points may change the gradient by up to a quarter, or by 0.04 × 10²¹ V/m² where it is small."]}, "run_times": {"this_property": ["Our DFT code, r²SCAN single point with electric field gradients, 2 runs (10 atoms): 11 s (1,024 k-points) and 21 s (2,000 k-points) on 16 vCPUs (AMD EPYC).", "Our DFT code, r²SCAN single point (10 atoms, 432 k-points): 31 s on 4 vCPUs (AMD EPYC).", "Together these used 11 vCPU-minutes."]}}